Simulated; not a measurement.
{"formula": "Bi2NiPtO6", "space_group": "R3", "property": "piezoelectric response", "method": {"name": "r²SCAN+U (U = 2.4 eV on Ni), from the Berry phases and stresses of strained cells, the Born charges and the vibrations at Γ, at 0 K, with those charges from Berry phases, and with the electronic permittivity in HSE06, in its magnetic order and averaged over that order's domains", "program": "dft", "known_error": "In our tests of r²SCAN on three crystals like wurtzite, d₃₃ was 2 to 20% from the measured one, and a soft crystal's coefficients, or those whose electrons' and atoms' parts largely cancel, can be much further off; none of those tests was on a magnet."}, "notes": ["Perturbation theory here doesn't take r²SCAN with spin, so the electronic permittivity, on which k² and g rest in part, is HSE06's. In our tests HSE06's electronic permittivity was 5% below the measured one in MnO, and 7 to 25% below PBEsol+U's in four oxides.", "The coefficients are the independent ones of one structural domain, in Voigt's notation, with x along a and y in the plane of a and b. e is for a held strain, and d for a free crystal. Both change sign in the inverted crystal.", "The values leave out spin–orbit coupling.", "The remaining notes are on the crystal's structure and ground state.", "In our tests on oxides of divalent Mn or Ni, the gap in r²SCAN with a U was mostly too narrow, by up to 1.8 eV.", "r²SCAN+U can choose the wrong magnetic order, or give one to a crystal that really has none."], "caution": "Some of these results are doubtful; see the notes after them.", "values": {"largest_longitudinal_e_C_per_m2": 2.63, "largest_longitudinal_d_pC_per_N": 18.9, "largest_shear_d_pC_per_N": 33.4, "size_of_hydrostatic_d_pC_per_N": 18.3, "largest_longitudinal_g_mV_m_per_N": 77.7, "largest_thickness_coupling_k2_percent": 19.3, "largest_shear_thickness_coupling_k2_percent": 9.9, "largest_clamped_film_e31f_C_per_m2": 2.0, "largest_harvesting_figure_GPa": 10.9, "e_C_per_m2": {"e11": -0.19, "e14": 0.21, "e15": 1.09, "e22": 1.25, "e31": 1.46, "e33": 2.53}, "d_pC_per_N": {"d11": -3.3, "d14": 0.5, "d15": 16.3, "d22": 14.2, "d31": -0.3, "d33": 18.9}, "elastic_constants_GPa": {"C11": 229, "C12": 146, "C13": 83.1, "C33": 137, "C44": 62.0, "C14": -4.1, "C15": 5.3}}, "structure": {"cell": {"a": 5.645, "c": 13.647}, "sites": [["Bi", "3a", 0, 0, 0], ["Bi", "3a", 0, 0, 0.4953], ["Ni", "3a", 0, 0, 0.2259], ["Pt", "3a", 0, 0, 0.7185], ["O", "9b", 0.097, 0.3536, 0.791], ["O", "9b", 0.0997, 0.7386, 0.2922]], "relaxed_in": "r²SCAN+U (U = 2.4 eV on Ni)", "starting_structure": "a calculated one from the Alexandria database"}, "ground_state": {"method": "r²SCAN+U", "program": "dft", "energy_above_hull_meV_per_atom": 49, "magnetic_order": "antiferromagnetic"}, "notes_on_the_results": {"notes": ["The longitudinal e is largest in size along (x, y, z) = (0.00, 0.69, 0.73), at +2.63 C/m². Of that, −0.11 comes from the electrons with the atoms held, and +2.74 from the atoms' shifts.", "A plate's most nearly longitudinal thickness vibration has a coupling k² of up to 19.3%, with the plate's normal along c. Along it, the static permittivity with the cell held is 22.1, and the stiffness against stretching is 137 GPa. A shear thickness vibration's k² is up to 9.9%, with the normal along (x, y, z) = (0.61, 0.61, 0.51). Its motion is along (x, y, z) = (−0.64, 0.09, 0.77), with an e of 1.34 C/m² in size and a stiffness at zero field of 53.7 GPa. The static permittivity along that normal is 34.4.", "In a film that its substrate holds in the plane, the transverse coefficient e₃₁,f, which is the charge on its faces for a stretch in the plane, is up to 2.00 C/m² in size, with the film's normal along (x, y, z) = (0.08, 1.00, 0.00). With that normal, e₃₁,f is −2.00 C/m² for a stretch along (x, y, z) = (0.99, −0.08, 0.11), against −0.42 for one across that. Of the −2.00, −0.37 comes from the electrons with the atoms held, and −1.63 from the atoms' shifts. The harvesting figure e₃₁,f²/ε is up to 10.9 GPa, with the normal along (x, y, z) = (0.08, 1.00, 0.00), where the film's relative permittivity is 41.5.", "In size, the largest longitudinal d is 18.9 pC/N, along c. The largest voltage coefficient g of a plate with electrodes on its faces, which is d over the free crystal's permittivity, both along its normal, is 77.7 mV m/N, along c. The largest shear coefficient of any cut is 33.4 pC/N in size, with the field along (x, y, z) = (0.56, 0.83, 0.00), and the shear in a plane that contains the field. The hydrostatic coefficient, which is the polarisation that an equal pressure on all sides gives, is 18.3 pC/N in size. For a field along the polar axis, in whichever sense gives the larger result, the least of the three principal strain coefficients is −0.3 pC/N. That is no further from zero than its error of 0.8 pC/N, so its sign isn't settled.", "For comparison, the crystal was relaxed again and calculated wholly in PBEsol, with a U of 6.2 eV on Ni. Its volume there is 1.2% smaller. Its gap on the k-mesh is then 1.30 eV. That gives a largest longitudinal e of 2.55 C/m² and d of 22.9 pC/N. That relaxation, and any run in PBEsol with phonons or Berry phases, count in this record's times, but not in its values."]}, "run_times": {"this_property": ["r²SCAN+U finite-difference Γ-point phonons with their ground state (20 atoms, 75 k-points, spin-polarised): 23 min on 16 vCPUs (Intel Xeon).", "r²SCAN+U single point with Berry-phase polarisation, 74 runs (20 atoms, spin-polarised): from 20 s (144 k-points) to 2.2 min (108 k-points) on 16 vCPUs, summing to 67 min.", "HSE06 single point (20 atoms, 24 k-points, spin-polarised): 1.9 min on 16 vCPUs (Intel Xeon).", "HSE06 DFPT permittivity and Born charges with their ground state (20 atoms, 24 k-points, further k-points of its own for the field's response, spin-polarised): 17 min on 32 vCPUs (Intel Xeon).", "PBEsol+U single point (20 atoms, 32 k-points, spin-polarised): 25 s on 4 vCPUs (Intel Xeon).", "PBEsol+U single point (20 atoms, 168 k-points, spin-polarised): 48 s on 16 vCPUs (Intel Xeon).", "PBEsol+U relaxation (20 atoms, 32 k-points, spin-polarised, 6 steps): 20 s on 16 vCPUs (Intel Xeon).", "PBEsol+U single point with band energies, 2 runs (20 atoms, 168 k-points, spin-polarised): 53 s (bands at 37 k-points) and 78 s (bands at 134 k-points) on 16 vCPUs (Intel Xeon).", "PBEsol+U DFPT Γ-point phonons, permittivity and Born charges with their ground state (20 atoms, 108 k-points, further k-points of its own for the field's response, spin-polarised): 8.1 min on 16 vCPUs (AMD EPYC).", "PBEsol+U single point with Berry-phase polarisation, 13 runs (20 atoms, 144 k-points, spin-polarised): 22 to 84 s each on 16 vCPUs, summing to 10 min.", "Together these used 39 vCPU-hours."]}}